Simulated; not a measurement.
{"material": "amorphous SiO₂/largely crystalline HfO₂ with an oxide layer of 50% Be and 50% Ra", "family": "dipole layers between amorphous silica and largely crystalline hafnia", "design": {"dopant": "Ra", "codopant": "Be", "share": 50}, "added_cations_1e14_per_cm2": {"Be": 3.63, "Ra": 3.63}, "method": "Learned potentials made this structure. NEP89 quenched the two films, and PET-MAD relaxed them, and then, with every mass set to 25 u, melted the middle of the stack at 5000 K, held it at 3200 K for 4.5 ps, cooled it to 1400 K in 9 ps and then to 100 K, and relaxed it. r²SCAN at 500 eV (PAW, Γ point, dipole correction) then relaxed it for up to 12 steps, towards 0.12 eV/Å. Atoms tagged 0 stayed where the potentials put them, and those tagged 2 moved as one body. The undoped stacks' and crystalline oxides' values were calculated beforehand in the DFT code, with the same PAW files. A threshold shift is the vacuum step of a blank, which is the same stack with a layer of HfO₂, less this stack's.", "check_against_measurements": "This method missed its check: for six elements, differences between mean shifts were 0.32 V off, where 0.25 was allowed and predicting no change gives 0.44. That supports a large change's direction, and not its size. The other quantities are unchecked. No measured shift was compared for Be. No measured shift was compared for Ra.", "limits": "There is no silicon channel, gate metal or fixed charge, and the layer was put at the interface by hand. The potentials have no explicit long-range electrostatics. PET-MAD's energies favour large dipoles more than r²SCAN's do, so it probably exaggerates differences between layers. The slab's free faces can set its gap. The melt's height is fixed by an assumed volume for each oxide, which the added thickness mostly repeats.", "note": "This is one small glass. Its step scatters from glass to glass by 0.6 to 1.2 V, depending on the layer, so only the mean of many is a prediction. A state's shares are as the DFT code divides it among the atoms, and another division would give other shares.", "zero_of_the_shifts": "The blank only adds HfO₂ to HfO₂, which should shift nothing, yet its vacuum step lies 0.26 ± 0.05 V from that of the stack with no layer, for an unknown cause. So the zero of these shifts is unsure by about that much, and those from the blank were mostly more negative than the measured ones.", "threshold_shift_of_all_cells_V": {"mean": -0.628, "standard_error": 0.077, "cells": 128, "mean_from_the_stack_with_no_layer": -0.363}, "r2SCAN": {"vacuum_step_hafnia_less_silica_eV": -1.238, "slab_gap_eV": 4.367, "highest_filled_state_shares": {"Si": 0.01, "O": 0.93, "Hf": 0.01, "Ra": 0.01, "Be": 0.04}, "lowest_empty_state_shares": {"Si": 0.0, "O": 0.4, "Hf": 0.6, "Ra": 0.0, "Be": 0.0}, "threshold_shift_V": -0.378, "largest_force_left_eV_per_angstrom": 0.191, "dopants": {"Be": {"effective_coordination_number": 3.12, "oxygen_bond_angstrom": 1.576, "share_of_its_oxygens_on_Si": 0.67, "share_of_its_oxygens_on_Hf": 0.33}, "Ra": {"effective_coordination_number": 5.47, "oxygen_bond_angstrom": 2.792, "share_of_its_oxygens_on_Si": 0.45, "share_of_its_oxygens_on_Hf": 0.7}}, "Si_O_Si_bridges": 42, "oxygens_on_one_Si": 12, "O_O_bonds": 0}, "structure_from_the_learned_potentials": {"cell_angstrom": [10.5, 10.5, 29.0], "elements": "Si O Si O O O O O O Si O O O O Si Si O Si O Si O O O O Si O Si Si O O Si O O Si Si Si O O O Si O Si O O O Si Si Si Si O O O O O O O O O O O Si Si O O Si O O Si O O O O Hf O O O O O O O O O O O Hf Hf Hf O Hf O O O O O Hf Hf O O Hf O Hf O O O Hf O O O O Hf Hf O O Hf O O O O Hf Hf O O Hf Hf O O Hf O O Hf O O O Hf Hf O O O Hf O Hf O Hf O Ra Be Ra O Be O O O O Ra Ra O O O Be Be", "tags": "1110101011001010111000011000011000001001101011011110011011100010000111001111212221121112122211122121222212112221222121112112111221111221122122221111111111111111", "positions_angstrom": [[5.028, 9.392, 11.258], [10.182, 1.098, 10.437], [2.698, 8.71, 12.767], [9.895, 1.526, 6.296], [1.925, 1.4, 15.056], [2.95, 8.216, 5.574], [3.98, 8.295, 11.856], [3.954, 6.67, 8.999], [8.061, 2.654, 10.709], [8.622, 1.16, 10.96], [7.539, 0.433, 5.527], [5.524, 9.154, 5.499], [2.556, 7.656, 13.974], [8.316, 4.594, 7.94], [7.139, 10.425, 13.356], [4.426, 3.384, 8.822], [2.441, 4.045, 14.429], [7.0, 5.251, 8.715], [2.081, 1.943, 10.639], [0.412, 2.685, 6.839], [1.203, 8.597, 7.485], [1.874, 0.763, 8.463], [1.94, 2.366, 6.423], [6.407, 6.754, 8.308], [0.064, 8.094, 11.453], [10.326, 4.081, 6.274], [7.068, 9.426, 5.969], [8.041, 10.284, 8.569], [0.317, 2.795, 8.468], [5.602, 8.658, 9.946], [3.611, 1.814, 11.178], [9.375, 7.399, 7.519], [2.1, 6.208, 7.068], [9.219, 7.242, 5.902], [4.06, 9.236, 6.228], [2.875, 1.327, 7.273], [1.904, 4.428, 11.915], [3.12, 4.274, 8.493], [8.546, 5.795, 5.577], [8.406, 4.199, 11.147], [6.209, 9.523, 12.364], [1.636, 7.568, 6.295], [9.292, 8.602, 12.255], [5.764, 4.244, 8.468], [7.457, 5.209, 10.274], [2.357, 2.853, 15.608], [8.265, 1.59, 6.404], [5.12, 7.753, 8.692], [0.865, 5.25, 11.04], [4.518, 2.913, 10.379], [7.808, 10.481, 10.148], [0.289, 7.352, 5.369], [3.415, 0.221, 6.23], [9.996, 4.399, 10.82], [1.403, 8.938, 11.841], [9.588, 9.929, 8.233], [7.948, 9.433, 14.362], [4.322, 0.351, 11.007], [8.215, 0.856, 12.527], [7.849, 1.303, 7.983], [10.303, 8.498, 8.283], [2.657, 5.803, 8.543], [1.481, 5.832, 9.656], [7.112, 9.356, 7.601], [8.732, 4.411, 6.396], [4.313, 8.902, 7.78], [8.168, 8.371, 5.368], [0.936, 1.65, 9.507], [3.588, 2.356, 12.744], [10.401, 8.126, 9.845], [4.19, 2.051, 7.919], [7.878, 3.098, 5.903], [4.426, 10.285, 18.143], [6.177, 0.865, 17.982], [4.369, 6.108, 19.901], [6.049, 6.26, 17.829], [0.773, 4.344, 23.631], [5.734, 3.75, 18.414], [4.274, 4.344, 23.631], [0.774, 9.593, 23.632], [9.526, 1.935, 21.622], [4.35, 1.138, 19.877], [7.61, 4.604, 16.06], [7.774, 9.592, 23.631], [6.027, 7.457, 19.499], [4.266, 5.112, 17.995], [3.945, 0.788, 14.715], [4.275, 9.592, 23.632], [2.39, 7.492, 19.597], [6.025, 9.91, 21.812], [6.022, 1.937, 21.622], [9.525, 9.909, 21.811], [1.308, 3.513, 16.634], [7.695, 6.042, 19.835], [1.019, 4.829, 18.185], [2.523, 8.442, 23.202], [4.271, 7.152, 23.569], [2.624, 0.702, 18.008], [9.525, 3.193, 23.204], [9.608, 5.605, 17.981], [4.275, 5.777, 22.101], [7.776, 4.343, 23.632], [7.777, 7.151, 23.572], [4.276, 1.903, 23.579], [7.791, 9.872, 18.343], [2.524, 4.662, 21.813], [8.975, 8.392, 17.68], [6.063, 8.85, 17.883], [9.525, 4.657, 21.809], [6.025, 3.192, 23.205], [9.525, 8.442, 23.203], [7.777, 8.574, 19.883], [0.774, 7.151, 23.576], [4.276, 0.53, 22.106], [2.518, 7.188, 21.618], [3.959, 2.541, 15.874], [0.775, 1.902, 23.578], [0.772, 0.763, 20.033], [7.603, 4.836, 18.009], [9.49, 7.32, 19.35], [2.526, 1.94, 21.624], [7.775, 0.756, 20.01], [9.588, 1.829, 19.494], [2.524, 3.194, 23.206], [0.79, 5.983, 19.975], [2.952, 3.771, 18.75], [2.356, 1.978, 19.484], [6.026, 4.66, 21.814], [6.025, 7.186, 21.62], [6.24, 2.15, 19.501], [9.279, 0.715, 17.868], [0.544, 3.189, 19.258], [8.071, 3.187, 19.131], [7.776, 0.527, 22.104], [0.774, 5.779, 22.102], [4.086, 5.474, 15.989], [6.013, 0.858, 14.163], [7.774, 1.901, 23.574], [0.776, 0.53, 22.105], [0.74, 8.439, 19.156], [7.777, 5.777, 22.102], [9.528, 7.185, 21.62], [6.024, 8.442, 23.202], [2.526, 9.914, 21.815], [9.712, 5.277, 14.569], [9.261, 8.713, 13.772], [0.63, 9.844, 16.606], [8.076, 4.414, 12.705], [2.586, 3.601, 12.932], [10.376, 8.07, 14.626], [1.393, 6.173, 15.644], [4.143, 9.924, 16.144], [2.506, 6.279, 18.027], [6.07, 3.596, 14.138], [5.529, 7.76, 15.4], [0.374, 6.547, 11.916], [4.031, 8.701, 19.357], [3.148, 10.101, 13.433], [2.678, 5.431, 15.308], [1.248, 7.376, 14.719]]}, "structure_after_r2SCAN": {"cell_angstrom": [10.5, 10.5, 29.0], "elements": "Si O Si O O O O O O Si O O O O Si Si O Si O Si O O O O Si O Si Si O O Si O O Si Si Si O O O Si O Si O O O Si Si Si Si O O O O O O O O O O O Si Si O O Si O O Si O O O O Hf O O O O O O O O O O O Hf Hf Hf O Hf O O O O O Hf Hf O O Hf O Hf O O O Hf O O O O Hf Hf O O Hf O O O O Hf Hf O O Hf Hf O O Hf O O Hf O O O Hf Hf O O O Hf O Hf O Hf O Ra Be Ra O Be O O O O Ra Ra O O O Be Be", "tags": "1110101011001010111000011000011000001001101011011110011011100010000111001111212221121112122211122121222212112221222121112112111221111221122122221111111111111111", "positions_angstrom": [[5.058, 9.446, 11.338], [10.207, 1.117, 10.415], [2.726, 8.7, 12.911], [9.895, 1.526, 6.296], [2.007, 2.027, 14.791], [2.95, 8.216, 5.574], [4.115, 8.369, 12.122], [3.954, 6.67, 8.999], [8.075, 2.717, 10.508], [8.634, 1.248, 10.866], [7.539, 0.433, 5.527], [5.524, 9.154, 5.499], [2.513, 7.517, 14.024], [8.316, 4.594, 7.94], [7.187, 10.694, 13.274], [4.426, 3.384, 8.822], [2.729, 4.554, 14.296], [6.994, 5.264, 8.712], [2.096, 1.983, 10.619], [0.412, 2.685, 6.839], [1.203, 8.597, 7.485], [1.874, 0.763, 8.463], [1.94, 2.366, 6.423], [6.397, 6.778, 8.321], [0.108, 8.147, 11.466], [10.326, 4.081, 6.274], [7.068, 9.426, 5.969], [8.041, 10.284, 8.569], [0.317, 2.795, 8.468], [5.516, 8.679, 9.995], [3.613, 1.872, 11.176], [9.375, 7.399, 7.519], [2.1, 6.208, 7.068], [9.219, 7.242, 5.902], [4.06, 9.236, 6.228], [2.875, 1.327, 7.273], [1.85, 4.47, 11.864], [3.12, 4.274, 8.493], [8.546, 5.795, 5.577], [8.392, 4.215, 11.098], [6.323, 9.675, 12.319], [1.636, 7.568, 6.295], [9.406, 8.792, 12.268], [5.764, 4.244, 8.468], [7.462, 5.274, 10.259], [2.588, 3.373, 15.506], [8.265, 1.59, 6.404], [5.107, 7.767, 8.716], [0.812, 5.304, 10.996], [4.552, 2.906, 10.354], [7.814, 10.515, 10.137], [0.289, 7.352, 5.369], [3.415, 0.221, 6.23], [9.979, 4.427, 10.748], [1.544, 8.838, 11.827], [9.588, 9.929, 8.233], [8.038, 9.774, 14.308], [4.268, 0.374, 11.117], [8.282, 1.071, 12.446], [7.849, 1.303, 7.983], [10.303, 8.498, 8.283], [2.657, 5.803, 8.543], [1.47, 5.88, 9.633], [7.112, 9.356, 7.601], [8.732, 4.411, 6.396], [4.313, 8.902, 7.78], [8.168, 8.371, 5.368], [0.95, 1.665, 9.499], [3.616, 2.512, 12.694], [10.429, 8.163, 9.851], [4.19, 2.051, 7.919], [7.878, 3.098, 5.903], [4.628, 11.17, 17.92], [6.384, 1.772, 17.736], [4.592, 7.041, 19.712], [6.288, 7.144, 17.624], [0.994, 5.309, 23.41], [5.939, 4.631, 18.176], [4.496, 5.309, 23.41], [0.995, 10.558, 23.41], [9.747, 2.9, 21.4], [4.556, 2.078, 19.662], [7.951, 5.254, 15.962], [7.995, 10.557, 23.409], [6.264, 8.387, 19.286], [4.489, 6.016, 17.832], [3.934, 1.145, 14.485], [4.497, 10.557, 23.41], [2.614, 8.408, 19.374], [6.246, 10.875, 21.59], [6.244, 2.902, 21.4], [9.747, 10.874, 21.589], [1.564, 3.978, 16.568], [7.903, 6.98, 19.666], [1.27, 5.745, 17.814], [2.745, 9.407, 22.981], [4.492, 8.117, 23.348], [2.812, 1.556, 17.835], [9.746, 4.158, 22.982], [9.82, 6.508, 17.862], [4.496, 6.742, 21.88], [7.998, 5.308, 23.41], [7.998, 8.116, 23.35], [4.497, 2.868, 23.357], [8.015, 10.78, 18.15], [2.745, 5.626, 21.592], [9.201, 9.287, 17.521], [6.302, 9.753, 17.697], [9.747, 5.622, 21.588], [6.246, 4.157, 22.983], [9.747, 9.406, 22.981], [7.999, 9.506, 19.708], [0.996, 8.116, 23.354], [4.497, 1.495, 21.884], [2.74, 8.153, 21.396], [4.137, 2.869, 15.723], [0.997, 2.867, 23.356], [0.971, 1.71, 19.827], [7.862, 5.728, 17.848], [9.736, 8.22, 19.148], [2.748, 2.905, 21.402], [7.983, 1.674, 19.793], [9.805, 2.762, 19.246], [2.746, 4.159, 22.985], [1.068, 6.904, 19.733], [3.145, 4.732, 18.542], [2.528, 2.902, 19.227], [6.247, 5.625, 21.592], [6.247, 8.15, 21.398], [6.438, 3.041, 19.263], [9.473, 1.642, 17.628], [0.725, 4.119, 18.97], [8.262, 4.105, 18.979], [7.997, 1.492, 21.883], [0.995, 6.744, 21.88], [4.247, 6.096, 15.812], [6.005, 1.087, 14.001], [7.996, 2.866, 23.352], [0.997, 1.495, 21.883], [0.968, 9.369, 18.979], [7.998, 6.742, 21.881], [9.749, 8.15, 21.398], [6.246, 9.407, 22.98], [2.747, 10.878, 21.593], [10.062, 4.89, 14.368], [9.366, 9.016, 13.786], [0.832, 10.591, 16.445], [8.108, 4.36, 12.661], [2.706, 3.839, 12.888], [10.502, 8.516, 14.67], [1.378, 6.395, 15.796], [4.173, 10.49, 16.077], [2.774, 7.264, 17.766], [6.122, 4.15, 14.457], [5.804, 8.432, 15.318], [0.286, 6.566, 11.904], [4.274, 9.626, 19.191], [2.995, 10.101, 13.659], [2.851, 6.131, 15.025], [1.145, 7.611, 14.882]]}, "run_times": ["melt and quench of 2 cells with the learned potential PET-MAD, 64 runs (160 atoms): 2,158 to 6,108 s each on 4 vCPUs (AMD EPYC, Intel Xeon).", "r²SCAN relaxation, 128 runs (160 atoms): 242 to 1,417 s each on 16 vCPUs (AMD EPYC, Intel Xeon).", "HSE06 single point, 4 runs (160 atoms): 644 to 973 s each on 16 vCPUs (AMD EPYC, Intel Xeon)."]}